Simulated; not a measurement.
{"formula": "MgZn2O3", "space_group": "Imm2", "property": "point defect", "of": {"defect": "Zn vacancy"}, "method": {"name": "r²SCAN supercell at one k-point, searched from several starting structures in PBEsol, corrected for its size, and set against HSE06's band edges", "program": "VASP 6.6.1, with our DFT code for the band edges and the permittivity, and pydefect 0.10.1 for the correction", "known_error": "This sort of defect wasn't checked systematically, but donors' levels deeper than 0.1 eV were 0.4 eV from measured ones on average, and anion vacancies' 0.6 eV, and localised holes were up to 0.8 eV too deep; formation energies were 0.5 eV off for Schottky and Frenkel pairs, nearly all in halides, and a like calculation of neutral oxygen vacancies was 0.8 eV off."}, "notes": ["Charges from +2 to −2 were calculated, in a supercell of 54 atoms whose images lie 9.6 Å apart. There, at one mean-value k-point, away from Γ, VASP relaxed 34 defect structures with PBEsol, and then, with r²SCAN, the best at each charge that the defect held. A relaxation stops, often at its first step in the second functional, once it is predicted to gain under 4 meV more in the first or 8 meV in the second, and that gain is counted. One that runs out of steps may have up to 50 meV left. The size correction (after Kumagai and Oba) uses a static permittivity of 7.5 to 7.8 by axis.", "At a charge of 0 or above, the vacancy's holes can bond the anions around it in many ways. So further starting structures brought those anions together, or moved one towards the empty site. The most promising new structures, if any, were also relaxed in r²SCAN, and count where it finds them clearly lower. A still lower one isn't ruled out.", "O₂ is taken as no richer than at 1000 K and 1 bar, and all else is at 0 K.", "The remaining notes are on the crystal's structure and ground state.", "The gap of an oxide of Zn, Cd, In or tetravalent Sn in r²SCAN is often half the real one."], "caution": "Some of these results are doubtful; see the notes after them.", "structure": {"cell": {"a": 3.231, "b": 9.662, "c": 4.536}, "sites": [["Mg", "2a", 0, 0, 0], ["Zn", "4d", 0, 0.3333, 0.9961], ["O", "2b", 0, 0.5, 0.7443], ["O", "4d", 0, 0.1656, 0.7481]], "relaxed_in": "r²SCAN", "starting_structure": "a calculated one from the Alexandria database"}, "values": {"host_band_gap_eV": 3.21, "stable_charges": null, "transition_levels": [{"charges": "0/-1", "above_valence_band_eV": null, "below_conduction_band_eV": null}, {"charges": "-1/-2", "above_valence_band_eV": 2.21, "below_conduction_band_eV": 1.0, "kind": "hole localised at the defect"}], "formation_energy_with_fermi_level_at_valence_band_top_eV": {"+2": 4.4, "0": null, "-1": 5.45, "-2": 7.66}, "formation_energy_with_fermi_level_in_mid_gap_eV": 3.85, "growth_for_these_energies": {"favours_the_defect": "most", "chemical_potentials_from_elements_at_0_K_eV": {"Zn": -2.17}, "in_equilibrium_with": ["the phases into which the crystal would decompose, in its place", "O₂ gas at 1000 K and 1 bar", "solid ZnO from the Materials Project"]}, "opposite_growth": {"chemical_potentials_from_elements_at_0_K_eV": {"Zn": 0.0}, "in_equilibrium_with": ["the phases into which the crystal would decompose, in its place", "elemental Zn"], "adds_to_formation_energy_eV": 2.17}, "unpaired_electrons": {"-1": 1, "-2": 0}, "capture_of_a_carrier": {"charge_before": -1, "captures": "electron", "zero_phonon_line_eV": 1.0, "relaxation_energy_eV": 0.71, "mean_phonon_energy_meV": 57, "huang_rhys_factor": 12.4, "classical_barrier_to_nonradiative_capture_eV": 0.03, "emission_peak_if_radiative_eV": null, "emission_width_at_300_K_eV": null}}, "ground_state": {"method": "r²SCAN", "program": "our DFT code", "energy_above_hull_meV_per_atom": 47, "magnetic_order": "none"}, "notes_on_the_results": {"notes": ["Aligned by the mean electrostatic potential, HSE06's valence-band top lies 0.91 eV below r²SCAN's, and its conduction-band bottom 0.31 eV above r²SCAN's, whose gap is 1.98 eV with the supercell's settings. Unless it is said below, a deep level stays put while those edges move, so its depth changes by that edge's shift.", "The level (0/−1) isn't given: a further hole may well be held like the one before it, but this method can't show how deeply. At the level (−1/−2) the hole is localised on a single O (one with 2 Mg and 1 Zn neighbours). Its energy is taken from the orbital that it empties, in the distorted cell with that orbital filled, since r²SCAN would spread it out, and moves with the valence-band top from r²SCAN to HSE06.", "At a charge of −2, its 4 nearest O (at first 1.98 Å away) move about 0.15 Å outwards. At a charge of +2, one O atom nearby moves 2.5 Å, into the empty site, and then has 1 O at 1.47 Å. At a charge of −1 the defect has the localised hole. 71% of its orbital is on one O. The O's 2 bonds to Mg, of 1.87 Å, lengthen by 0.08 Å, and its bond to Zn, of 1.87 Å, lengthens by 0.07 Å.", "At a charge of 0 it or the atoms near it can rearrange, but the best such structure that was found misses being stable by 0.41 eV where it comes nearest: one O atom nearby moves 1.2 Å, and then has 1 O at 1.54 Å.", "These energies put the crystal 47 meV per atom above its competing phases of other formulas, so it is taken as level with them, which narrows the chemical potentials' range or fixes them.", "At a charge of −1 the defect can capture an electron from the conduction-band bottom, which frees 1.00 eV. The atoms then move, by 1.6 amu^½ Å in mass-weighted distance, and give 0.71 eV to phonons, so the emission peaks at 0.29 eV. Of that relaxation, 0.34 eV is the correction for the cell's size, mostly for the ions' polarisation beyond it. The motion and its forces are only those within the cell. By the forces that set off that motion, the phonons' mean energy is 57 meV, and so the Huang–Rhys factor is 12. That makes the band 0.47 eV wide at half its height in the cold, and 0.53 eV at 300 K. The two states' parabolas cross 0.03 eV up, which is the classical barrier to capture without light. Any error in HSE06's gap passes into these energies. Stiff modes rule the phonons' mean energy, so the Huang–Rhys factor is a lower bound. By these energies so much of what the capture frees goes to phonons that it would hardly give light, so its peak and width are only for information. In our tests in GaN, this method's emission peaks were 0.15 to 0.9 eV too low.", "These further numbers aren't settled. By r²SCAN's own states, at +2, +1, 0, −1 and −2, without the trapped one, the metastable (0/−1) lies 0.10 eV above the valence-band top, and (+2/−1) lies 0.40 eV above the valence-band top.", "With the Fermi level at the valence-band top, Mg on Zn's site and a distant vacancy of Mg together cost 0.7 eV less, so there this vacancy may turn into such a pair. Whether a charge more positive than 0 is stable isn't known, since that turns on an energy that this method can't give.", "These numbers aren't settled, and are only for information. The charges that came out stable are +2, −1 and −2. With the Fermi level at the valence-band top, the formation energy came out at 4.98 eV at a charge of +1 and 5.21 eV or less at 0. A bound isn't a run's energy, but that of the next charge with a weakly bound carrier added. Counted from the valence-band top, the runs put the level (+2/−1) at 0.35 eV.", "Only the nearest neighbours are listed, so longer bonds may be left out. HSE06 often makes so wide a gap too narrow, by a few tenths of an eV or, in the widest, by over 2 eV, so levels may lie further from one edge or both than is given, and one just inside the true gap may be missed. The edges' error also passes into the formation energies of charged states, and of those with a shallow or localised carrier."]}, "run_times": {"this_property": ["Our DFT code, r²SCAN single point (6 atoms, 128 k-points): 6 s on 4 vCPUs (AMD EPYC).", "Our DFT code, HSE06 single point with band energies (6 atoms, 135 k-points, bands at 1 k-point): 20 s on 16 vCPUs (AMD EPYC).", "Our DFT code, r²SCAN single point with band energies (6 atoms, 243 k-points, bands at 4 k-points): 9 s on 4 vCPUs (AMD EPYC).", "Our DFT code, r²SCAN DFPT Γ-point phonons, permittivity and Born charges with their ground state (6 atoms, 192 k-points, further k-points of its own for the field's response): 48 s on 4 vCPUs (Intel Xeon 6975P-C).", "pydefect, finite-size charge corrections, 32 runs: 2 to 4 s each on 4 vCPUs (AMD EPYC), summing to 77 s.", "Its runs, timed or not, include those on the perfect crystal, and any on an element, but not those behind its hull of competing phases."]}}